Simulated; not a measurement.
{"formula": "B4C", "space_group": "R-3m", "property": "quasiparticle band gap", "method": {"name": "G₀W₀ from r²SCAN, without phonons or spin–orbit coupling", "program": "dft", "known_error": "In our tests on 44 semiconductors without heavy atoms, none an oxide, G₀W₀ from r²SCAN missed the measured band gap by 0.15 eV on average, and was more often too wide."}, "notes": ["The DFT code gives the quasiparticle levels, and our own scripts extrapolate them in plane waves and k-points and interpolate them onto a denser mesh of k-points.", "Coordinates of k are in the reciprocal axes of the conventional cell.", "The remaining notes are on the crystal's structure and ground state.", "A real form can lie above another if it is made at high pressure or temperature. DFT can also misrank two forms, as r²SCAN puts rutile above anatase, and hcp Co above bcc."], "values": {"band_gap_eV": 2.64, "gap_type": "indirect, but nearly direct", "valence_top_at": "near k = (0.33, 0, 0.29)", "conduction_bottom_at": "near k = (0.54, 0, 0.17)", "least_direct_gap_eV": 2.68, "least_direct_gap_at": "zone-boundary point k = (0.5, 0, 0.5)", "numerical_error_eV": 0.06, "quasiparticle_weight_at_valence_top": 0.79, "quasiparticle_weight_at_conduction_bottom": 0.78, "gap_between_the_same_states_in_r²SCAN_eV": 1.79, "gap_between_the_same_states_with_bare_exchange_eV": 8.9}, "measured": ["Measured: band gap 2.1 eV (rhombohedral, 298 K, listed as direct).", "Measured: band gap 2.0 eV (icosahedral).", "Measured: band gap 2.09 eV (optical measurements).", "Measured: band gap 2.09 eV (boron carbide, exact stoichiometry not stated; later revised value)."], "structure": {"cell": {"a": 5.632, "c": 12.076}, "sites": [["B", "18h", 0.1079, 0.8921, 0.3861], ["B", "18h", 0.166, 0.834, 0.1404], ["C", "3a", 0, 0, 0], ["C", "6c", 0, 0, 0.1098]], "relaxed_in": "r²SCAN", "starting_structure": "a calculated one from the Alexandria database"}, "ground_state": {"method": "r²SCAN", "program": "dft", "energy_above_hull_meV_per_atom": 78, "band_gap_eV": 1.79, "magnetic_order": "none"}, "notes_on_the_results": {"notes": ["At their nearest, the two edges' k-points lie 0.28 Å⁻¹ apart.", "On 64 k-points, with the screening and the empty bands cut off at 100 eV, G₀W₀'s gap is an unconverged 2.68 eV. Extrapolating the mesh, from 27 and 64 points, changes that by −0.01 eV. Extrapolating the basis, by runs with harder PAW files and cutoffs of up to 400 eV on a coarser mesh, and by a remainder that is fitted to higher cutoffs in small cells, changes it by −0.03 eV. An edge lies between the mesh's points, where the correction is interpolated. The numerical error is about ±0.06 eV, mostly from the basis.", "The remaining notes are on the crystal's structure and ground state.", "The crystal lies 78 meV per atom above another structure of this formula, one from the Materials Project in space group Cm."]}, "run_times": {"this_property": ["G₀W₀@r²SCAN quasiparticle energies with their ground state, 6 runs (15 atoms): from 6 s (4 k-points, 275 bands, 100 eV screening cutoff) to 53 s (4 k-points, 2,033 bands, 400 eV screening cutoff) on 4 vCPUs (AMD EPYC), summing to 2.1 min.", "r²SCAN single point with band energies (15 atoms, 80 k-points, bands at 5 k-points): 6 s on 4 vCPUs (AMD EPYC).", "Together these used 8.7 vCPU-minutes."]}}